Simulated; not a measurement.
{"formula": "AgBi2SnSe4", "space_group": "P2/m", "property": "orbital make-up of the electronic states", "method": {"name": "r²SCAN+rVV10, with Löwdin's projections of the states", "program": "our DFT code", "known_error": "In our tests on 61 crystals, our DFT code and VASP agreed within 0.05 eV on a centre and 1 point on a share nine times in ten, but another choice of orbitals often changes a share by 10 to 60% of itself, and typically moves a centre by 0.1 eV, or by 0.3 for an early metal's d and 0.7 for a metal's p."}, "notes": ["Our DFT code projects the states on free atoms' orbitals, made orthogonal by Löwdin's method, and our own script averages over energy, so counts and shares are approximate.", "A shell's centre is the mean energy of the middle 80% of its filled states, over all its element's atoms, and its marks are the means around their 10% and 90% points. Its count includes its share of the bonds, so a formally empty shell has one too.", "Energies are from the Fermi level, and states are counted down to −12 eV, or −17 for Bi 6s, Bi 6p, Sn 5s, Sn 5p and Se 4p. A shell may have gaps between its marks, so its centre is a mean and needn't be a level. Weight in a distant band can pull a mark far out, and the centre too.", "Densities of states are of both spins, and are converged to about 5%, except beside narrow peaks and in dips. Those at the Fermi level are averaged over about 0.1 eV, so beside a steep edge they take in its tail.", "The rest of the states lies in shells that aren't named, such as most elements' outer s, or in no orbital, as between the atoms. Most metals' empty p shells aren't projected on, so their neighbours' counts and shares take in part of that weight.", "These states are calculated without spin–orbit coupling, which would split Bi 6p, Se 4p and Sn 5p."], "structure": {"cell": {"a": 7.058, "b": 4.449, "c": 7.121, "beta": 112.37}, "sites": [["Ag", "1a", 0, 0, 0], ["Bi", "1e", 0.5, 0.5, 0], ["Bi", "1g", 0.5, 0, 0.5], ["Sn", "1f", 0, 0.5, 0.5], ["Se", "2m", 0.2466, 0, 0.7517], ["Se", "2n", 0.2424, 0.5, 0.2423]], "relaxed_in": "r²SCAN+rVV10", "starting_structure": "a calculated one from the Alexandria database"}, "values": {"filled_shells": {"Ag 4d": {"electrons_per_atom": 9.9, "centre_eV": -4.53, "lower_mark_eV": -5.3, "upper_mark_eV": -3.2}, "Bi 6s": {"electrons_per_atom": 2.0, "centre_eV": -11.51, "lower_mark_eV": -14.5, "upper_mark_eV": -5.6}, "Bi 6p": {"electrons_per_atom": 2.5, "centre_eV": null, "lower_mark_eV": null, "upper_mark_eV": -1.1}, "Sn 5s": {"electrons_per_atom": 1.8, "centre_eV": -6.74, "lower_mark_eV": -9.9, "upper_mark_eV": -1.7}, "Sn 5p": {"electrons_per_atom": 1.9, "centre_eV": null, "lower_mark_eV": null, "upper_mark_eV": -1.1}, "Se 4p": {"electrons_per_atom": 4.5, "centre_eV": -3.95, "lower_mark_eV": -6.7, "upper_mark_eV": -1.9}}, "states_at_the_fermi_level_per_eV_per_atom": 0.31, "mean_states_per_eV_per_atom_in_ranges_from_the_fermi_level": {"−1.5 to 0 eV": 0.15, "−0.3 to 0 eV": 0.25, "0 to 0.3 eV": 0.45, "0 to 1.5 eV": 0.56}, "shares_at_the_fermi_level_percent": {"Bi 6p": 47, "Sn 5p": 18, "Se 4p": 15, "Sn 5s": 1, "the rest": 18}, "states_at_the_fermi_level_per_eV_per_atom_of_its_element": {"Ag 4d": 0.012, "Bi 6s": 0.005, "Bi 6p": 0.58, "Sn 5s": 0.02, "Sn 5p": 0.44, "Se 4p": 0.093}}, "ground_state": {"method": "r²SCAN+rVV10", "program": "our DFT code", "energy_above_hull_meV_per_atom": 101, "magnetic_order": "none"}, "notes_on_the_results": {"notes": ["Part of Bi 6p lies far down, among the s bands, which pull its lower mark down to −11.1 eV, and can pull its centre too, which comes out at −4.60 eV, so neither is given as a value.", "Part of Sn 5p lies far down, among the s bands, which pull its lower mark down to −14.0 eV, and can pull its centre too, which comes out at −5.16 eV, so neither is given as a value.", "Within 1.5 eV of the Fermi level the density of states, per eV and atom and averaged over about 0.1 eV, is highest (0.65) at the upper end of that range. Within 1.5 eV of the Fermi level it is lowest (0.044) at −0.85 eV."]}, "run_times": {"this_property": ["Our DFT code, r²SCAN+rVV10 single point with density of states (8 atoms, 288 k-points, 1,500-point k-mesh for the density of states): 43 s on 16 vCPUs (AMD EPYC)."]}}